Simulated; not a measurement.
{"formula": "C26H31NO4", "space_group": "P1", "property": "effective masses", "method": {"name": "r²SCAN+rVV10 without spin–orbit coupling or phonons, as the bare bands' conductivity masses, averaged over each edge's carriers at 300 K", "program": "The DFT code and BoltzTraP2 26.3.1"}, "notes": ["A carrier's mass is the harmonic mean over directions.", "The distance to the next band is the least at one k-point, among the states within 0.1 eV of the edge.", "A density-of-states mass gives the effective density of states at 300 K, and can lie under the conductivity mass where a band isn't parabolic.", "Values are capped at 50 mₑ. A heavier mass is only rough, and the interpolation's noise can make it far too light.", "Coordinates of k are in the reciprocal axes of the conventional cell.", "The remaining notes are on the crystal's structure and ground state.", "In a crystal of molecules, the gap in r²SCAN+rVV10 was typically 35 to 45% narrower than by G₀W₀ in our tests."], "structure": {"cell": {"a": 7.494, "b": 8.34, "c": 9.855, "alpha": 80.06, "beta": 67.92, "gamma": 65.34}, "sites": [["C", "1a", 0, 0, 0], ["C", "1a", 0.0083, 0.1731, 0.1854], ["C", "1a", 0.0093, 0.0131, 0.8398], ["C", "1a", 0.1167, 0.7803, 0.5399], ["C", "1a", 0.1459, 0.6219, 0.6182], ["C", "1a", 0.1847, 0.8286, 0.0082], ["C", "1a", 0.2189, -0.0036, 0.7302], ["C", "1a", 0.2234, 0.9571, 0.3127], ["C", "1a", 0.2428, 0.7852, 0.3942], ["C", "1a", 0.3012, 0.4658, 0.5512], ["C", "1a", 0.3948, 0.9108, 0.7613], ["C", "1a", 0.395, 0.6278, 0.3271], ["C", "1a", 0.3985, 0.8262, 0.9076], ["C", "1a", 0.4248, 0.4683, 0.4053], ["C", "1a", 0.4577, 0.3243, 0.8877], ["C", "1a", 0.6108, 0.9451, 0.5206], ["C", "1a", 0.6085, 0.1487, 0.066], ["C", "1a", 0.7875, 0.9877, 0.0936], ["C", "1a", 0.836, 0.1806, 0.8152], ["C", "1a", 0.8803, 0.337, 0.8342], ["C", "1a", 0.8971, 0.4839, 0.026], ["C", "1a", 0.8921, 0.4941, 0.4457], ["C", "1a", 0.9211, 0.488, 0.158], ["C", "1a", 0.9277, 0.3278, 0.9717], ["C", "1a", 0.9697, 0.3335, 0.2411], ["C", "1a", 0.9929, 0.1676, 0.0487], ["H", "1a", 0.0487, 0.6197, 0.7317], ["H", "1a", 0.1609, 0.7231, 0.9735], ["H", "1a", 0.1873, 0.7951, 0.1193], ["H", "1a", 0.2134, 0.0541, 0.3799], ["H", "1a", 0.2233, 0.0496, 0.6209], ["H", "1a", 0.3246, 0.3425, 0.6133], ["H", "1a", 0.3563, 0.9369, 0.2115], ["H", "1a", 0.3169, 0.2955, 0.9355], ["H", "1a", 0.428, 0.4442, 0.9393], ["H", "1a", 0.4933, 0.6309, 0.2139], ["H", "1a", 0.4865, 0.3517, 0.7707], ["H", "1a", 0.4603, 0.1333, 0.1227], ["H", "1a", 0.5052, 0.687, 0.8869], ["H", "1a", 0.5338, 0.0889, 0.5162], ["H", "1a", 0.5489, 0.9768, 0.9123], ["H", "1a", 0.5467, 0.3474, 0.3524], ["H", "1a", 0.5414, 0.8868, 0.4729], ["H", "1a", 0.5944, 0.268, 0.1099], ["H", "1a", 0.7766, 0.9064, 0.4597], ["H", "1a", 0.7519, 0.4621, 0.8295], ["H", "1a", 0.7338, 0.5737, 0.4449], ["H", "1a", 0.7692, 0.9775, 0.2098], ["H", "1a", 0.7828, 0.869, 0.0646], ["H", "1a", 0.8392, 0.185, 0.7023], ["H", "1a", 0.8421, 0.6075, 0.9677], ["H", "1a", 0.8899, 0.4646, 0.5579], ["H", "1a", 0.8899, 0.6124, 0.1994], ["H", "1a", 0.9742, 0.9021, 0.8266], ["H", "1a", 1.0146, 0.3394, 0.7385], ["H", "1a", 0.9963, 0.9019, 0.5921], ["H", "1a", 0.9943, 0.5658, 0.3905], ["O", "1a", 0.0353, 0.0249, 0.2745], ["O", "1a", 0.4794, 0.9015, 0.9781], ["O", "1a", 0.5921, 0.8826, 0.6669], ["O", "1a", 0.9697, 0.3281, 0.3799], ["N", "1a", 0.634, 0.173, 0.9097]], "relaxed_in": "r²SCAN+rVV10", "starting_structure": "a measured one from the Crystallography Open Database"}, "values": {"electron_mass_mₑ": 9.2, "electron_masses_by_direction_mₑ": {"at 6° from [1−10]": 6.8, "at 20° from [110]": 10, "at 5° from c": 12}, "electron_density_of_states_mass_mₑ": 7.4, "effective_density_of_conduction_states_at_300_K_per_cm3": 5e+20, "conduction_bottom_at": "zone-boundary point k = (0, 0.5, 0)", "distance_to_the_next_conduction_band_eV": 0.03, "hole_mass_mₑ": "over 50", "hole_masses_by_direction_mₑ": {"along a": 25, "at 4° from [01−1]": "over 50", "at 14° from [1−1−1]": "over 50"}, "hole_density_of_states_mass_mₑ": 18, "effective_density_of_valence_states_at_300_K_per_cm3": 1.9e+21, "valence_top_at": "zone-boundary point k = (0, 0.5, 0.5)", "distance_to_the_next_valence_band_eV": 0.2}, "ground_state": {"method": "r²SCAN+rVV10", "program": "dft", "energy_above_hull_meV_per_atom": 189, "magnetic_order": "none"}, "notes_on_the_results": {"notes": ["Holes, whose edge lies at the zone-boundary point k = (0, 0.5, 0.5): 25.1 mₑ along a, 70 at 4° from [01−1] and 370 at 14° from [1−1−1], with a harmonic mean of 53. Their density-of-states mass, with all bands and valleys, is 17.8 mₑ. At the edge's own wavevector, the next band lies 0.30 eV lower. Among the states within 0.1 eV of the edge, that vertical distance falls to about 0.20 eV.", "The remaining notes are on the crystal's structure and ground state.", "Its volume ends 5% smaller than in the measured structure from which it began. The calculation leaves out thermal and zero-point expansion."], "on_the_method": {"known_error": "We have no test on crystals of molecules or on bands as narrow as its electrons' and holes', whose masses depend strongly on the functional, and whose real carriers often hop as small polarons."}}, "run_times": {"this_property": ["r²SCAN+rVV10 single point with band energies, 5 runs (62 atoms, 18 k-points): from 9 s (bands at 2 k-points) to 96 s (bands at 320 k-points) on 16 vCPUs (AMD EPYC), summing to 4.8 min.", "BoltzTraP2, band interpolation and Boltzmann transport (62 atoms, 5 bands, 322 irreducible k-points): 3 s on 4 vCPUs (AMD EPYC).", "Together these used 77 vCPU-minutes."]}}